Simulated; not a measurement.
{"formula": "Cs2KGdF6", "space_group": "I4/m", "property": "magnetic ground state among collinear orders", "method": {"name": "r²SCAN", "program": "dft", "known_error": "On compounds whose moments are Gd's in our tests, it told rightly whether a magnet has a net moment or is an antiferromagnet in 74 of 88, and gave a net moment to 14 of the 68 antiferromagnets. Its competing phases and elements may have used any of our builds. Put on one zero, their energies agreed within 0.13 meV per atom in nine of ten, but about one magnetic run in fifty ended in another state."}, "notes": ["The moments are spins alone, and a site's is that within a sphere whose radius is about 0.4 of its atom's shortest bond.", "The gap of a halide in r²SCAN is typically 25 to 35% too narrow, by our tests."], "caution": "Some of these results are doubtful; see the notes after them.", "structure": {"cell": {"a": 6.675, "c": 9.617}, "sites": [["Cs", "4d", 0, 0.5, 0.25], ["K", "2a", 0, 0, 0], ["Gd", "2b", 0, 0, 0.5], ["F", "4e", 0, 0, 0.2693], ["F", "8h", 0.2242, 0.3154, 0]], "relaxed_in": "r²SCAN", "starting_structure": "a calculated one from the Open Quantum Materials Database"}, "values": {"magnetic_order": "ferromagnetic", "kind_of_order_is_decided_in_this_method": false, "net_moment_μB_per_formula_unit": 7.0, "magnetisation_T": 0.38, "site_moments_μB": {"Gd": 6.83}}, "ground_state": {"method": "r²SCAN", "program": "dft", "energy_above_hull_meV_per_atom": 0}, "notes_on_the_results": {"notes": ["The lowest orders that were compared lie within 1 meV per magnetic atom of each other, so in this method the crystal would order only below about 10 K, if at all, unless other pairs of spins couple more strongly.", "The crystal's relaxation began in space group P-1 with 10 atoms in the primitive cell, and ended within 0.03 Å of the higher symmetry of space group I4/m.", "The magnetic order is undecided, since the lowest states are too close to rank with confidence. One of them has opposed spins and no net moment, and the values are for another.", "This is the lowest state found from four collinear starts. With the two compared states relaxed and with the full k-points, the best other state, in which the share of Gd–Gd pairs that are opposed is none at 6.68 Å and all at 6.74 Å, lies within 0.1 meV per Gd of it."]}}